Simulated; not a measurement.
{"material": "amorphous SiO₂/largely crystalline HfO₂ with an oxide layer of Y, at 3.6×10¹⁴ cations/cm²", "family": "thinner and thicker dipole layers between amorphous silica and largely crystalline hafnia", "design": {"dopant": "Y", "codopant": null, "share": 50, "cations": 4}, "added_cations_1e14_per_cm2": {"Y": 3.63}, "method": "Learned potentials made this structure. NEP89 quenched the two films, and PET-MAD relaxed them, and then, with every mass set to 25 u, melted the middle of the stack at 5000 K, held it at 3200 K for 4.5 ps, cooled it to 1400 K in 9 ps and then to 100 K, and relaxed it. r²SCAN at 500 eV (PAW, Γ point, dipole correction) then relaxed it for up to 12 steps, towards 0.12 eV/Å. Atoms tagged 0 stayed where the potentials put them, and those tagged 2 moved as one body. The undoped stacks' and crystalline oxides' values were calculated beforehand in the DFT code, with the same PAW files. A threshold shift is the vacuum step of a blank, which is the same stack with a layer of HfO₂, less this stack's. The blank's layer has as many cations as this one. What HSE06 adds to the blank is taken from a blank with eight. No cell was tested for whether bonds still join the silica to the hafnia.", "check_against_measurements": "At this dose the method failed its check. With La, Al and Y, mean shifts from the blank were 0.165 V off, where predicting no shift gives 0.166, though the three came out in the measured order. From the stack with no layer, which wasn't the check's zero, they were 0.05 V off. The measured values were interpolated or scaled from other doses, and the other elements and quantities are unchecked at this one. Measured with Y alone, in other stacks: −0.14 V for 0.1 nm of its oxide, and −0.22 V for 0.7 nm (Zheng et al., IEEE Transactions on Electron Devices, 2022).", "limits": "There is no silicon channel, gate metal or fixed charge, and the layer was put at the interface by hand. The potentials have no explicit long-range electrostatics. PET-MAD's energies favour large dipoles more than r²SCAN's do, so it probably exaggerates differences between layers. The slab's free faces can set its gap. The melt's height is fixed by an assumed volume for each oxide, which the added thickness mostly repeats.", "note": "This is one small glass. Its step scatters from glass to glass by 0.6 to 1.2 V, depending on the layer, so only the mean of many is a prediction. A state's shares are as the DFT code divides it among the atoms, and another division would give other shares.", "zero_of_the_shifts": "The blank only adds HfO₂ to HfO₂, which should shift nothing, yet its vacuum step lies 0.21 ± 0.05 V from that of the stack with no layer, for an unknown cause. So the zero of these shifts is unsure by about that much, and those from the blank were mostly more negative than the measured ones. This layer's mean shift is negative from the blank and positive from the stack with no layer, so the calculation doesn't show which way it moves a threshold.", "threshold_shift_of_all_cells_V": {"mean": -0.165, "standard_error": 0.071, "cells": 128, "mean_from_the_stack_with_no_layer": 0.048}, "r2SCAN": {"vacuum_step_hafnia_less_silica_eV": -2.201, "slab_gap_eV": 3.52, "highest_filled_state_shares": {"O": 0.94, "Si": 0.03, "Hf": 0.01, "Y": 0.02}, "lowest_empty_state_shares": {"O": 0.4, "Si": 0.0, "Hf": 0.6, "Y": 0.0}, "threshold_shift_V": 1.014, "largest_force_left_eV_per_angstrom": 0.085, "dopants": {"Y": {"effective_coordination_number": 5.63, "oxygen_bond_angstrom": 2.283, "share_of_its_oxygens_on_Si": 0.43, "share_of_its_oxygens_on_Hf": 0.86}}, "Si_O_Si_bridges": 40, "oxygens_on_one_Si": 16, "O_O_bonds": 0}, "structure_from_the_learned_potentials": {"cell_angstrom": [10.5, 10.5, 28.0], "elements": "O O O O O O Si O O O O O Si Si O O Si O O Si O O Si Si O O O Si O Si Si O O O O O Si O O O Si O O Si Si Si O Si Si Si Si Si O O Si Si O O O O O Si O O Si O O O O O O O Hf O Hf Hf O Hf Hf Hf O Hf O O O O O O O Hf Hf O Hf Hf O O O O Hf O O O Hf O O O O Hf O O O O O Hf O O O Hf Hf Hf O Hf O O O Hf Hf O O O O O O O O O O Hf Hf O O O Hf O O O O Y O Y Y O O Y", "tags": "1101110100001111010000111111010101100110101000101111100111111001100000012111212122221221212121112122112121121112211121111222212211221222212111221111111111", "positions_angstrom": [[6.297, 3.478, 11.296], [1.72, 7.244, 14.404], [5.738, 10.232, 6.31], [10.225, 2.222, 13.879], [7.578, 2.441, 14.177], [6.441, 0.851, 11.081], [6.43, 6.566, 7.538], [2.034, 6.057, 11.51], [1.25, 0.537, 7.423], [0.655, 1.933, 5.302], [3.642, 8.702, 6.748], [6.142, 5.999, 9.06], [4.674, 3.583, 11.079], [4.893, 6.371, 10.006], [10.046, 1.352, 9.092], [5.514, 6.872, 11.429], [0.728, 7.141, 7.939], [2.117, 1.652, 9.584], [9.621, 7.134, 5.392], [8.644, 1.46, 8.277], [10.139, 5.967, 7.696], [3.02, 0.403, 5.63], [0.768, 6.915, 11.076], [8.768, 1.799, 13.305], [6.625, 7.601, 14.027], [8.581, 2.166, 11.748], [9.525, 7.137, 13.796], [1.682, 5.42, 18.218], [0.461, 9.756, 5.197], [5.51, 7.74, 12.798], [0.999, 1.764, 8.46], [9.844, 6.114, 11.375], [2.16, 6.698, 7.287], [0.849, 7.384, 9.53], [4.441, 2.404, 9.982], [4.944, 6.432, 6.824], [1.363, 0.512, 5.806], [7.694, 2.36, 9.265], [8.054, 9.317, 15.616], [7.773, 0.113, 8.051], [3.641, 1.071, 9.576], [8.379, 9.39, 5.88], [6.504, 10.022, 17.93], [7.14, 9.61, 6.938], [4.124, 10.233, 6.687], [3.674, 7.267, 7.459], [1.658, 6.869, 18.997], [10.28, 2.947, 6.287], [0.442, 7.915, 13.688], [6.669, 8.475, 15.401], [9.366, 10.027, 14.928], [7.244, 2.237, 10.821], [0.287, 4.941, 13.502], [0.056, 8.493, 7.344], [9.87, 8.713, 5.891], [5.157, 0.122, 11.741], [8.76, 0.194, 13.599], [0.24, 9.281, 14.554], [5.233, 4.992, 14.835], [6.78, 7.411, 16.717], [8.022, 5.081, 13.179], [9.252, 5.818, 6.34], [8.962, 2.128, 6.825], [4.208, 4.95, 10.345], [9.467, 5.737, 12.922], [9.746, 4.379, 5.696], [3.961, 7.389, 9.054], [6.796, 8.162, 7.601], [7.65, 5.815, 6.746], [4.055, 0.388, 8.181], [0.745, 3.134, 7.603], [3.981, 10.4, 10.629], [5.158, 6.701, 21.273], [0.281, 5.086, 17.508], [6.816, 3.337, 18.638], [8.782, 5.695, 17.23], [5.157, 2.817, 22.746], [6.943, 8.228, 18.684], [3.407, 4.113, 22.376], [3.661, 2.118, 14.239], [1.658, 2.818, 22.748], [6.909, 9.364, 22.374], [10.408, 0.334, 20.988], [6.907, 2.863, 20.792], [8.765, 9.429, 18.821], [5.16, 8.069, 22.744], [5.157, 0.01, 22.798], [2.709, 0.51, 15.106], [3.406, 2.862, 20.791], [0.333, 3.629, 15.046], [3.408, 9.364, 22.374], [8.504, 6.871, 19.108], [6.905, 4.113, 22.376], [8.308, 0.481, 17.619], [5.169, 1.834, 19.065], [7.0, 1.95, 17.189], [3.408, 0.335, 20.984], [6.934, 4.716, 16.923], [8.656, 6.7, 21.274], [10.411, 8.114, 20.787], [3.476, 7.537, 16.8], [8.88, 1.682, 19.09], [10.408, 9.361, 22.375], [0.394, 2.582, 16.876], [3.409, 5.586, 20.987], [0.712, 8.222, 12.107], [8.688, 4.224, 18.726], [1.657, 6.699, 21.272], [9.044, 4.586, 15.586], [2.301, 3.634, 14.717], [9.816, 0.351, 16.275], [8.658, 8.068, 22.745], [8.657, 0.01, 22.803], [10.474, 3.161, 18.731], [1.599, 1.742, 19.149], [5.719, 9.242, 12.306], [10.408, 2.861, 20.794], [7.093, 4.247, 14.733], [10.302, 8.199, 18.611], [3.467, 3.21, 18.754], [5.215, 2.068, 15.352], [5.159, 1.45, 21.273], [3.409, 8.113, 20.789], [1.657, 5.259, 22.799], [5.157, 5.259, 22.8], [3.276, 8.42, 18.528], [1.657, 1.45, 21.275], [8.659, 2.819, 22.748], [5.128, 7.371, 19.028], [3.724, 10.103, 17.702], [8.654, 5.259, 22.802], [6.906, 5.586, 20.986], [1.664, 4.276, 19.377], [6.911, 8.114, 20.788], [1.657, 8.068, 22.743], [6.91, 0.338, 20.986], [1.658, 0.009, 22.801], [5.12, 0.908, 16.975], [10.406, 4.113, 22.378], [5.13, 4.402, 18.727], [1.37, 9.326, 18.247], [9.794, 7.419, 16.934], [8.66, 1.451, 21.277], [10.405, 5.586, 20.988], [3.425, 2.137, 17.144], [4.431, 0.895, 12.922], [4.107, 7.452, 13.53], [3.258, 8.832, 15.0], [2.97, 4.938, 17.417], [4.947, 5.778, 16.832], [1.68, 0.751, 17.104], [5.403, 9.48, 15.533], [3.881, 3.522, 12.504], [2.81, 5.466, 13.356]]}, "structure_after_r2SCAN": {"cell_angstrom": [10.5, 10.5, 28.0], "elements": "O O O O O O Si O O O O O Si Si O O Si O O Si O O Si Si O O O Si O Si Si O O O O O Si O O O Si O O Si Si Si O Si Si Si Si Si O O Si Si O O O O O Si O O Si O O O O O O O Hf O Hf Hf O Hf Hf Hf O Hf O O O O O O O Hf Hf O Hf Hf O O O O Hf O O O Hf O O O O Hf O O O O O Hf O O O Hf Hf Hf O Hf O O O Hf Hf O O O O O O O O O O Hf Hf O O O Hf O O O O Y O Y Y O O Y", "tags": "1101110100001111010000111111010101100110101000101111100111111001100000012111212122221221212121112122112121121112211121111222212211221222212111221111111111", "positions_angstrom": [[6.372, 3.783, 11.068], [1.741, 7.32, 14.286], [5.738, 10.232, 6.31], [10.352, 2.319, 13.78], [7.726, 2.603, 14.08], [6.349, 1.273, 11.347], [6.43, 6.566, 7.538], [1.817, 6.013, 11.543], [1.25, 0.537, 7.423], [0.655, 1.933, 5.302], [3.642, 8.702, 6.748], [6.142, 5.999, 9.06], [4.75, 3.692, 10.923], [4.934, 6.46, 10.005], [10.046, 1.348, 9.094], [5.609, 6.998, 11.382], [0.728, 7.141, 7.939], [2.148, 1.742, 9.551], [9.621, 7.134, 5.392], [8.644, 1.46, 8.277], [10.139, 5.967, 7.696], [3.02, 0.403, 5.63], [0.631, 6.959, 11.054], [8.886, 1.964, 13.176], [6.592, 7.948, 13.959], [8.665, 2.417, 11.642], [9.46, 7.286, 13.784], [1.622, 5.822, 18.025], [0.461, 9.756, 5.197], [5.579, 7.996, 12.652], [0.999, 1.764, 8.46], [9.601, 6.345, 11.312], [2.16, 6.698, 7.287], [0.838, 7.4, 9.519], [4.498, 2.609, 9.737], [4.944, 6.432, 6.824], [1.363, 0.512, 5.806], [7.67, 2.371, 9.221], [8.036, 9.703, 15.477], [7.773, 0.113, 8.051], [3.687, 1.23, 9.495], [8.379, 9.39, 5.88], [6.516, 10.474, 17.753], [7.14, 9.61, 6.938], [4.124, 10.233, 6.687], [3.674, 7.267, 7.459], [1.607, 7.265, 18.803], [10.28, 2.947, 6.287], [0.422, 7.986, 13.634], [6.637, 8.878, 15.287], [9.442, 10.237, 14.78], [7.289, 2.469, 10.786], [-0.077, 4.996, 13.318], [0.056, 8.493, 7.344], [9.87, 8.713, 5.891], [5.151, 0.308, 11.81], [8.885, 0.344, 13.394], [0.288, 9.399, 14.462], [5.111, 5.314, 14.669], [6.74, 7.82, 16.589], [7.731, 5.354, 13.196], [9.252, 5.818, 6.34], [8.962, 2.128, 6.825], [4.153, 5.126, 10.472], [9.195, 5.936, 12.848], [9.746, 4.379, 5.696], [3.961, 7.389, 9.054], [6.796, 8.162, 7.601], [7.65, 5.815, 6.746], [4.055, 0.388, 8.181], [0.745, 3.134, 7.603], [4.017, 10.69, 10.663], [5.109, 7.147, 21.081], [0.222, 5.457, 17.325], [6.754, 3.744, 18.456], [8.72, 6.051, 16.989], [5.108, 3.263, 22.555], [6.919, 8.671, 18.511], [3.359, 4.559, 22.185], [3.61, 2.339, 14.086], [1.609, 3.264, 22.557], [6.86, 9.81, 22.182], [10.359, 0.78, 20.796], [6.859, 3.31, 20.6], [8.76, 9.859, 18.574], [5.112, 8.516, 22.552], [5.109, 0.456, 22.607], [2.672, 0.822, 15.096], [3.357, 3.309, 20.6], [0.288, 3.859, 14.849], [3.359, 9.81, 22.182], [8.465, 7.302, 18.92], [6.857, 4.56, 22.185], [8.32, 0.913, 17.378], [5.152, 2.267, 18.882], [6.965, 2.38, 16.965], [3.359, 0.782, 20.793], [6.83, 5.106, 16.749], [8.607, 7.146, 21.083], [10.362, 8.56, 20.596], [3.502, 8.035, 16.568], [8.812, 2.103, 18.897], [10.359, 9.807, 22.184], [0.302, 2.896, 16.748], [3.36, 6.032, 20.796], [0.667, 8.29, 12.052], [8.617, 4.652, 18.544], [1.609, 7.146, 21.08], [8.946, 4.733, 15.518], [2.27, 3.904, 14.46], [9.882, 0.611, 16.096], [8.61, 8.515, 22.554], [8.609, 0.456, 22.612], [10.406, 3.589, 18.547], [1.58, 2.18, 18.984], [5.906, 9.418, 12.01], [10.36, 3.307, 20.603], [6.927, 4.311, 14.714], [10.258, 8.578, 18.394], [3.425, 3.626, 18.553], [5.242, 2.5, 15.101], [5.11, 1.896, 21.082], [3.36, 8.559, 20.598], [1.609, 5.705, 22.608], [5.109, 5.706, 22.609], [3.254, 8.824, 18.331], [1.609, 1.896, 21.084], [8.61, 3.265, 22.557], [5.096, 7.789, 18.855], [3.759, 10.565, 17.733], [8.605, 5.705, 22.611], [6.858, 6.032, 20.795], [1.62, 4.693, 19.191], [6.863, 8.56, 20.597], [1.609, 8.514, 22.551], [6.862, 0.784, 20.794], [1.61, 0.455, 22.61], [5.102, 1.274, 16.791], [10.358, 4.56, 22.186], [5.073, 4.828, 18.558], [1.347, 9.692, 18.058], [9.76, 7.771, 16.729], [8.611, 1.897, 21.086], [10.357, 6.032, 20.797], [3.436, 2.55, 16.937], [4.288, 0.659, 13.118], [4.106, 7.821, 13.278], [3.205, 9.221, 14.676], [2.912, 5.363, 17.215], [4.89, 6.211, 16.647], [1.653, 1.118, 17.01], [5.376, 9.89, 15.418], [4.019, 3.427, 12.353], [3.028, 5.701, 13.215]]}, "run_times": ["melt and quench of 2 cells with the learned potential PET-MAD, 64 runs (154 atoms): 2,004 to 4,438 s each on 4 vCPUs (AMD EPYC, Intel Xeon).", "r²SCAN relaxation, 128 runs (154 atoms): 98 to 738 s each on 16 vCPUs (AMD EPYC, Intel Xeon).", "HSE06 single point, 4 runs (154 atoms): 364 to 607 s each on 16 vCPUs (AMD EPYC)."]}